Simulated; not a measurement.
{"formula": "Mo9Se11", "space_group": "P6_3/m", "property": "dilute substitutional solute", "of": {"solute": "Ta"}, "method": {"name": "r²SCAN supercell, relaxed in a fixed cell and corrected for its strain", "program": "dft", "known_error": "In pure non-magnetic metals, plain r²SCAN missed 22 measured heats of solution by 0.13 eV on average and up to 0.5, 32 changes of volume by 0.6 Å³ and up to 3.8, with transition metals' the worst, and 18 bindings with a vacancy by 0.07 eV and up to 0.2, and all three heats at saturation were 0.3 to 0.7 eV too high; no compound was checked."}, "notes": ["One atom of Ta took the place of one of Mo or Se in a supercell of 80 atoms that repeats every 9.6 Å, and the atoms were relaxed in the fixed cell. Each of five unlike sites was calculated.", "An element's sites are numbered in the order in which the structure lists them."], "structure": {"cell": {"a": 9.559, "c": 12.192}, "sites": [["Mo", "6h", 0.1789, 0.5007, 0.25], ["Mo", "12i", 0.1646, 0.6467, 0.0615], ["Se", "4f", "1/3", "2/3", 0.6031], ["Se", "6h", 0.0099, 0.6414, 0.25], ["Se", "12i", 0.0389, 0.3368, 0.0783]], "relaxed_in": "r²SCAN", "starting_structure": "a measured one from the Crystallography Open Database"}, "values": {"replaces": "Mo", "site": ["Mo", "12i", 0.1646, 0.6467, 0.0615], "heat_of_solution_from_its_element_eV": -0.53, "chemical_potential_of_the_replaced_atom_for_that_heat_from_its_element_eV": 0.0, "heat_of_solution_at_saturation_eV": 0.06, "change_of_volume_Å3_per_solute_atom": 3.4}, "ground_state": {"method": "r²SCAN", "program": "dft", "energy_above_hull_meV_per_atom": 52, "magnetic_order": "none"}, "notes_on_the_results": {"notes": ["Its heat of solution on Mo2 is −0.53 eV, counted from bcc Ta (space group Im-3m), so dissolving it gives off heat. By these energies the host lies above a mixture of other phases, and so can't grow in equilibrium. The conditions that those would set stand in for its growth, with a chemical potential, counted from the element at 0 K, of 0.00 eV for Mo. The heat would be 0.19 eV on Mo1, 1.00 eV on Se3, 1.38 eV on Se1 and 3.14 eV on Se2. At saturation the heat on Mo2 is 0.06 eV, with chemical potentials, counted from the elements at 0 K, of −0.59 eV for Ta and 0.00 eV for Mo, in equilibrium with solid MoSe₂ from the Materials Project and solid TaMoSe₄ from our own calculations. That heat depends on how stable solid TaMoSe₄ really is, for which only a predicted structure was used. The higher the heat at saturation, the less dissolves. The host lies 52 meV per atom above its competing phases of other formulas, and is taken as level with them for the chemical potentials, which is a convention: setting them by the host and some of those phases could move a heat by many times that much.", "With the Ta on Mo2, relaxing moves the nearest atoms: 5 Se by between 0.16 Å inwards and 0.14 Å outwards; 4 Mo by 0.03 Å outwards on average. The Ta ends 0.40 Å off the site, and as nearest neighbours has 5 Se at 2.47 to 2.64 Å and 4 Mo at 2.90 to 3.05 Å. By the cell's stress and the host's bulk modulus, each atom of Ta would swell the crystal by 3.4 Å³, or 14% of a mean atom's volume. The Ta has next to no moment.", "On Mo1 the Ta would change the volume by +3.7 Å³, has next to no moment, and has 4 Se at 2.48 to 2.55 Å and 6 Mo at 2.88 to 2.99 Å. On Se3 it would change the volume by −2.6 Å³, ends 3.08 Å off the site, has next to no moment, and has 5 Se at 2.45 to 2.82 Å and 1 Mo at 2.81 Å. On Se1 it would change the volume by +6.3 Å³, ends 1.68 Å off the site, has next to no moment, and has 4 Se at 2.53 to 2.75 Å and 3 Mo at 2.61 to 2.80 Å. On Se2 it would change the volume by −3.8 Å³, has a moment of 0.29 μB, and has 4 Mo at 2.47 to 2.75 Å.", "No site between the atoms was calculated. Each cell was relaxed again after the Ta had been pushed 0.3 Å off its place, so that no symmetry could hold it. That lowered the cell's energy by 1.01 eV for the lone Ta on Se1, and the results above are for that form. A lower form may still have been missed. Zero-point motion and the entropy of vibrations are left out."]}, "run_times": {"this_property": ["Choice of a supercell: 2 s on 16 vCPUs (AMD EPYC).", "r²SCAN single point (40 atoms, 6×6×6 k-mesh): 4 s on one H100 GPU.", "r²SCAN single point, 14 runs: from 40 s (40 atoms, 6×6×6 k-mesh) to 13 min (80 atoms, 108 k-points, spin-polarised) on 16 vCPUs (AMD EPYC), summing to 71 min.", "r²SCAN relaxation in a fixed cell, 17 runs (80 atoms, 18 k-points): from 2.1 min (6 steps) to 15 min (spin-polarised, 8 steps) on 16 vCPUs, summing to 96 min.", "Together these used 45 vCPU-hours and 4 s of an H100.", "Its runs, timed or not, include those on the perfect crystal, but not any shared ones behind its elements' energies and its competing phases."]}}